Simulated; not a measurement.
{"formula": "CaAg2SnSe4", "space_group": "I222", "property": "Bader charges", "method": {"name": "r²SCAN+rVV10, with Bader's analysis of the density", "program": "our DFT code", "known_error": "In our tests on over 100 crystals, our DFT code's and VASP's mean charges of an element differed by 0.01 e in the median, and by about 0.3 e at most, in perchlorates, where our DFT code's match a calculation with all the electrons."}, "notes": ["A Bader charge is not an oxidation state: in a salt it's usually smaller, and in an alloy it also counts how the atoms share the space.", "Our own script averages the atoms' charges, and gives any maximum of the density on a bond between two like atoms of a non-metal or metalloid to those atoms.", "The values leave out spin–orbit coupling.", "The remaining notes are on the crystal's structure and ground state.", "r²SCAN+rVV10 puts Cu's and Ag's filled d levels too high, so such a compound's gap is typically 0.6 to 1.1 eV too narrow, and can close."], "values": {"mean_charges_e": {"Ag": 0.3, "Ca": 1.55, "Sn": 1.26, "Se": -0.85}, "mean_basin_volumes_Å3": {"Ag": 22.7, "Ca": 15.6, "Sn": 19.2, "Se": 31.9}}, "structure": {"cell": {"a": 7.154, "b": 7.429, "c": 7.817}, "sites": [["Ag", "4g", 0, 0.3013, 0], ["Ca", "2b", 0.5, 0, 0], ["Sn", "2c", 0, 0, 0.5], ["Se", "8k", 0.2029, 0.2037, 0.683]], "relaxed_in": "r²SCAN+rVV10", "starting_structure": "a calculated one from the Open Quantum Materials Database"}, "ground_state": {"method": "r²SCAN+rVV10", "program": "our DFT code", "energy_above_hull_meV_per_atom": 69, "magnetic_order": "none"}, "run_times": {"this_property": ["Our DFT code, r²SCAN+rVV10 single point with Bader charges (8 atoms, 192 k-points): 27 s on 4 vCPUs (AMD EPYC)."]}}